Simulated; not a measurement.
{"formula": "TiCo4Pt", "space_group": "F-43m", "property": "orbital make-up of the electronic states", "method": {"name": "r²SCAN, with Löwdin's projections of the states", "program": "our DFT code", "known_error": "In our tests on 61 crystals, our DFT code and VASP agreed within 0.05 eV on a centre and 1 point on a share nine times in ten, but another choice of orbitals often changes a share by 10 to 60% of itself, and typically moves a centre by 0.1 eV, or by 0.3 for an early metal's d and 0.7 for a metal's p."}, "notes": ["Our DFT code projects the states on free atoms' orbitals, made orthogonal by Löwdin's method, and our own script averages over energy, so counts and shares are approximate.", "A shell's centre is the mean energy of the middle 80% of its filled states, over all its element's atoms, and its marks are the means around their 10% and 90% points. Its count includes its share of the bonds, so a formally empty shell has one too.", "Energies are from the Fermi level, and states are counted down to −12 eV, or −17 for Ti 3d. A shell may have gaps between its marks, so its centre is a mean and needn't be a level. Weight in a distant band can pull a mark far out, and the centre too.", "Densities of states are of both spins, and are converged to about 5%, except beside narrow peaks and in dips. Those at the Fermi level are averaged over about 0.1 eV, so beside a steep edge they take in its tail.", "The rest of the states lies in shells that aren't named, such as most elements' outer s, or in no orbital, as between the atoms. Most metals' empty p shells aren't projected on, so their neighbours' counts and shares take in part of that weight.", "These states are calculated without spin–orbit coupling, which would split Pt 5d.", "The remaining notes are on the crystal's structure and ground state.", "r²SCAN puts the magnetic metals Cr, Fe and Co too low in energy beside many of their compounds, so one that has been made can seem unstable, most of all where that element is among its competing phases.", "r²SCAN can give a metal moments that are too large, or that the real one lacks, and can choose the wrong order."], "structure": {"cell": {"a": 6.666}, "sites": [["Ti", "4a", 0, 0, 0], ["Co", "16e", 0.6254, 0.6254, 0.6254], ["Pt", "4c", 0.25, 0.25, 0.25]], "relaxed_in": "r²SCAN", "starting_structure": "a calculated one from the Alexandria database"}, "values": {"filled_shells": {"Ti 3d": {"electrons_per_atom": 3.0, "centre_eV": -2.28, "lower_mark_eV": -5.4, "upper_mark_eV": -0.3}, "Co 3d": {"electrons_per_atom": 7.7, "centre_eV": -3.11, "lower_mark_eV": -5.2, "upper_mark_eV": -1.1}, "Pt 5d": {"electrons_per_atom": 9.0, "centre_eV": -3.92, "lower_mark_eV": -5.6, "upper_mark_eV": -1.5}}, "states_at_the_fermi_level_per_eV_per_atom": 1.11, "mean_states_per_eV_per_atom_in_ranges_from_the_fermi_level": {"−1.5 to 0 eV": 0.79, "−0.3 to 0 eV": 0.75, "0 to 0.3 eV": 1.42, "0 to 1.5 eV": 1.06}, "shares_at_the_fermi_level_percent": {"Co 3d": 66, "Ti 3d": 16, "Pt 5d": 9, "the rest": 10}, "states_at_the_fermi_level_per_eV_per_atom_of_its_element": {"Ti 3d": 1.05, "Co 3d": 1.1, "Pt 5d": 0.57}}, "ground_state": {"method": "r²SCAN", "program": "our DFT code", "energy_above_hull_meV_per_atom": 53, "magnetic_order": "ferrimagnetic"}, "notes_on_the_results": {"notes": ["Within 1.5 eV of the Fermi level the density of states, per eV and atom and averaged over about 0.1 eV, is highest (1.55) at +0.25 eV. It stays above half of that from −0.18 to +1.03 eV. Within 1.5 eV of the Fermi level it is lowest (0.47) at −0.25 eV."]}, "run_times": {"this_property": ["Our DFT code, r²SCAN single point with density of states (6 atoms, 9×9×9 k-mesh, 17×17×17 k-mesh for the density of states, spin-polarised): 60 s on 4 vCPUs (AMD EPYC)."]}}